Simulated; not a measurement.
{"formula": "BeS", "space_group": "F-43m", "property": "an insulator's quasiparticle gap, as photoemission measures it", "method": {"name": "a repeat of G₀W₀, starting from the crystal as relaxed in r²SCAN", "program": "VASP 6.6.1", "settings": {"start": "r²SCAN"}, "as_run": ["G₀W₀ was repeated only on a coarser k-mesh and with the smaller bases, with no estimate of the repeat's own error. The corrections for finer meshes and for the largest basis are our DFT code's in both results, and are unchecked."], "by_quantity": ["band gap, least direct gap: G₀W₀ from r²SCAN"], "the_first_calculation_in_general": "One step of many-body perturbation theory corrects a starting functional's band edges for screened exchange and correlation. Excitons, phonons and spin–orbit coupling, which usually lower absorption edges, are left out. Started from r²SCAN it averaged 0.1 eV above 24 simple solids' measured gaps, and started from HSE06 0.3, scattering by 0.2. From r²SCAN, shallow filled d levels left gaps too narrow, by 1.4 eV in CuCl and 0.5 in ZnO, probably partly because our basis is incomplete. Our DFT code calculates the quasiparticle levels. Our own scripts extrapolate them in plane waves and k-points, interpolate the corrections onto the crystal's denser bands, and for heavy atoms may estimate spin–orbit coupling from its effect in r²SCAN."}, "notes": ["VASP repeated G₀W₀ from r²SCAN on the ground state's structure, with its own PAW files, on 64 k-points. VASP also repeated the runs that extrapolate the basis, up to a cutoff of 400 eV in the screening, on a coarse mesh. The corrections for finer meshes and higher cutoffs are our DFT code's."], "caution": "Some of these results are doubtful; see the notes after them.", "values": {"band_gap_by_G₀W₀_from_r²SCAN_in_eV": 4.93, "least_direct_gap_by_G₀W₀_from_r²SCAN_in_eV": 7.66, "excess_of_the_least_direct_gap_over_the_band_gap_by_G₀W₀_from_r²SCAN_in_eV": 2.73}, "structure": {"cell": {"a": 4.869}, "sites": [["Be", "4a", 0, 0, 0], ["S", "4c", 0.25, 0.25, 0.25]], "relaxed_in": "r²SCAN", "starting_structure": "a measured one from the Crystallography Open Database"}, "notes_on_the_results": {"notes": ["Band gap by G₀W₀: 4.93 eV with VASP's runs in place of those of our DFT code, against 4.88 from our DFT code alone. The least direct gap is 7.66 eV, against 7.61.", "G₀W₀ was repeated only on a coarser k-mesh and with the smaller bases, with no estimate of the repeat's own error. The corrections for finer meshes and for the largest basis are our DFT code's in both results, and are unchecked."]}, "run_times": {"this_calculation": ["VASP, G₀W₀@r²SCAN quasiparticle energies with their ground state, 4 runs (2 atoms): from 15 s (16 k-points, 64 bands, 100 eV screening cutoff) to 41 s (16 k-points, 528 bands, 400 eV screening cutoff) on 16 vCPUs, summing to 95 s."]}}